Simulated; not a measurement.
{"formula": "La12Co5Zn", "space_group": "Immm", "property": "electric field gradients and quadrupole couplings", "method": {"name": "r²SCAN", "program": "dft", "known_error": "In our tests on 74 crystals, none a known magnet or with a U, 83 quadrupole couplings lay typically 10% from the measured ones, but small ones can be far off, and in four salts with nearly degenerate d orbitals Fe's Mössbauer splittings were mostly 1.6 to 3 times too large."}, "notes": ["The gradients are for atoms at rest. Vzz is the tensor's principal value of largest size. A coupling is the size of eQVzz/h, for the isotope's tabulated quadrupole moment Q (Stone, IAEA, INDC(NDS)-0833, 2021). A site's number counts its element's sites in the structure's order.", "At La1, La2, La3 and Zn, a coarser mesh of k-points may change the gradient by up to a quarter, or by 0.04 × 10²¹ V/m² where it is small.", "The gradients are those of the magnetic state, whose order, uneven filling of the orbitals or slight distortion can give a site a gradient or an asymmetry that the structure's symmetry forbids. Where it makes a site's atoms differ, the largest is given. An NQR line leaves out the hyperfine field of that order, which would split it.", "The remaining notes are on the crystal's structure and ground state.", "r²SCAN puts the magnetic metals Cr, Fe and Co too low in energy beside many of their compounds, so one that has been made can seem unstable, most of all where that element is among its competing phases.", "r²SCAN can give a metal moments that are too large, or that the real one lacks, and can choose the wrong order."], "caution": "Some of these results are doubtful; see the notes after them.", "structure": {"cell": {"a": 9.486, "b": 10.041, "c": 10.404}, "sites": [["La", "8l", 0, 0.1908, 0.2133], ["La", "8m", 0.313, 0, 0.3323], ["La", "8n", 0.3026, 0.1712, 0], ["Co", "2a", 0, 0, 0], ["Co", "4g", 0, 0.3108, 0], ["Co", "4j", 0.5, 0, 0.1448], ["Zn", "2c", 0.5, 0.5, 0]], "relaxed_in": "r²SCAN", "starting_structure": "a calculated one from the Alexandria database"}, "values": {"sites": {"La1": {"Vzz_1e21_V_per_m2": -8.69, "asymmetry": 0.16, "isotope": "139La", "quadrupole_coupling_size_MHz": 43.3, "highest_NQR_line_MHz": 9.25}, "La2": {"Vzz_1e21_V_per_m2": 4.28, "asymmetry": 0.03, "isotope": "139La", "quadrupole_coupling_size_MHz": 21.3, "highest_NQR_line_MHz": 4.57}, "La3": {"Vzz_1e21_V_per_m2": -7.49, "asymmetry": 0.22, "isotope": "139La", "quadrupole_coupling_size_MHz": 37.3, "highest_NQR_line_MHz": 7.96}, "Co1": {"Vzz_1e21_V_per_m2": -4.52, "asymmetry": 0.96, "Vzz_axis": "along a", "isotope": "59Co", "quadrupole_coupling_size_MHz": 45.9, "highest_NQR_line_MHz": 8.86}, "Co2": {"Vzz_1e21_V_per_m2": -9.0, "asymmetry": 0.53, "Vzz_axis": "along a", "isotope": "59Co", "quadrupole_coupling_size_MHz": 91.4, "highest_NQR_line_MHz": 19.0}, "Co3": {"Vzz_1e21_V_per_m2": -5.44, "asymmetry": 0.46, "Vzz_axis": "along b", "isotope": "59Co", "quadrupole_coupling_size_MHz": 55.3, "highest_NQR_line_MHz": 11.6}, "Zn": {"Vzz_1e21_V_per_m2": 1.68, "asymmetry": 0.21, "isotope": "67Zn", "quadrupole_coupling_size_MHz": 4.96, "highest_NQR_line_MHz": 1.47}}}, "ground_state": {"method": "r²SCAN", "program": "dft", "energy_above_hull_meV_per_atom": 44, "magnetic_order": "antiferromagnetic", "kind_of_order_is_decided_in_this_method": false}, "notes_on_the_results": {"notes": ["By Löwdin's projections, Co1's d orbitals hold 7.76 electrons, and dxy + dx²−y² − (dxz + dyz)/2 − dz² is −0.02, with z along the axis of Vzz; Co2's d orbitals hold 7.93 electrons, and dxy + dx²−y² − (dxz + dyz)/2 − dz² is −0.10, with z along the axis of Vzz; Co3's d orbitals hold 7.97 electrons, and dxy + dx²−y² − (dxz + dyz)/2 − dz² is −0.01, with z along the axis of Vzz. These counts move charge from anions to cations, so they compare only between sites with like neighbours, and to about 0.03 electron. A positive imbalance makes Vzz more positive, but uneven p orbitals, which aren't counted, often outweigh it.", "Where the asymmetry is near 1, Vzz's sign and axis say little.", "The remaining notes are on the crystal's structure and ground state.", "The crystal's relaxation moved far from the starting structure.", "The magnetic order is undecided, since the lowest states are too close to rank with confidence."]}, "run_times": {"this_property": ["r²SCAN single point with electric field gradients, 2 runs (36 atoms, spin-polarised): 4.5 min (54 k-points) and 6.3 min (120 k-points) on 16 vCPUs (AMD EPYC).", "r²SCAN single point (36 atoms, 96 k-points, spin-polarised): 9.1 min on 16 vCPUs (AMD EPYC).", "Together these used 5.3 vCPU-hours."]}}